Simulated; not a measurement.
{"capacitor": "A film of polar (Pca2₁) Hf₀.₅Zr₀.₅O₂ (001), 8 cation planes thick, at the polar bulk's lattice, between O-ended IrO₂(100) electrodes", "model": "It's a periodic stack at 0 K, which starts as one domain with abrupt, coherent interfaces, though the search may move their outermost anions. One slab of the electrode joins the film's top to the next image's bottom, which shorts the capacitor. The cell's area is 79.2 Å², each plane has 6 of the film's cations, and the electrodes are strained onto it. The alloy is one ordered arrangement, with the same composition in every layer, so its gap can differ from a random alloy's. Unless a change is named, the film starts stoichiometric, with each face ending in half of a plane of O, one for each outermost cation. Polarisation is counted from the cubic fluorite's, with every O kept between its two planes of cations.", "method": "Plane-wave PAW DFT in VASP 6.6.1 at 520 eV, with 2 irreducible k-points, Gaussian smearing of 0.15 eV and no spin. For each face the learned potential PET-MAD proposed structures, from a basin-hopping search of the registry and the outermost atoms' places, at one orientation of the electrode. Where it found several low ones, they were ranked by three DFT steps each, in a film of 6 cation planes whose middle was held as in the bulk. The whole stack's atoms and its third cell vector were then relaxed in r²SCAN+rVV10, with PET-MAD proposing the steps. Every other method is a single point on that structure. A barrier is the distance from the Fermi level to the film's band edge, extrapolated to its outermost cations along the straight line of the electrostatic potential at its middle's atoms, whose slope is the field. In a polar (001) fluorite that line is fitted with a tail from each face, which falls to 31% a plane, so its field is the one that the middle would have without the faces' distortions. r²SCAN+rVV10's edges are those of a crystal that repeats the film's middle, on a Γ-centred mesh and without spin–orbit coupling. Each other method's edges are those, moved by its difference from r²SCAN+rVV10 in the bulk. r²SCAN+rVV10, PBEsol, LDA and RPBE, whose gaps are too small, are each self-consistent in the whole stack, as is TASK, whose gap is wider. The values with HSE06's edges keep r²SCAN+rVV10's potential and Fermi level in the stack. The polarisation is the Berry phase of the crystal that repeats the middle, and the displacement field adds the electrons' response to the film's field, by PBEsol's optical permittivity. A layer's offset is null where it lacks a fifth or more of the bulk's anions. A contact is a pair within 1.2 times the sum of its covalent radii, and isn't a bond where anions lie between two metals.", "known_errors": "These ideal interfaces miss our marks against measured ones, which are rough, oxidised and full of defects. Our 52 barriers with HSE06's edges are a mean of 0.6 eV (28%) off, counting three that we couldn't calculate as wholly wrong, and their changes between electrodes 0.47 eV (94%), with 71% of signs right. In GaN the Fermi level always came out too near the valence band, by up to 1.2 eV. In our own tests, HSE06 in the whole stack differed from its edges alone by a mean of 0.15 eV, and by up to 0.7 (25%). An electrode twice as thick moved two stacks' barriers by up to 0.07 eV (3%), and Quantum ESPRESSO matched VASP's PBEsol barriers to a mean of 0.01 eV (under 1%). The barriers' changes on switching also miss our mark. Eight are a mean of 0.7 eV (130%) from measured ones, which is worse than guessing no change. SrRuO₃'s screening length on BaTiO₃ is 2.1 and 3.4 times two measured ones. An electrode twice as thick moved two stacks' changes by 0.05 eV (14 and 10%). Faces of nearly the same energy can have very different barriers, and the search can miss a lower one. Between HfO₂, Hf₀.₅Zr₀.₅O₂ and ZrO₂ on one electrode, beyond the usual shift between those films, 30% of the barriers differed by over 0.25 eV (14% of their mean), and the worst by 2.5 eV, which can reverse the change on switching. So such a difference may come from the face that was found, and not from the film or electrode.", "numerical_checks": "The relaxation took 10 DFT points, and left a largest force of 0.018 eV/Å. With the faces' tails fitted, r²SCAN+rVV10's voltage across the film, as the top's barrier less the bottom's, is -1.80 V, where a plain line gives -1.76. A single point with spin, repeated with a tighter tolerance as it hadn't settled, ended with moments of up to 0.52 µB, on Ir, and an energy 0.122 eV a cell lower. A finer k-mesh moves PBEsol's barriers by up to 0.010 eV (0.2% of its gap), and the voltage across the film from -1.663 to -1.656 V (by 0%). Spin moves r²SCAN+rVV10's barriers by up to 0.026 eV (0.6% of its gap), and the voltage across the film from -1.803 to -1.787 V (by 1%).", "the_film's_bulk": {"lattice": "stress-free", "atoms_in_its_cell": 12, "that_cell's_r²SCAN+rVV10_edges_A": [5.245, 5.035, 5.057], "angles_deg": [90.0, 90.0, 90.0], "gaps_eV": {"r²SCAN+rVV10": 4.59, "PBEsol": 4.03, "LDA": 3.97, "RPBE": 4.14, "TASK": 5.33, "HSE06": 5.75}, "the_polar_phase's_r²SCAN+rVV10_polarisation_across_the_film_uC_per_cm2": 54.7, "its_PBEsol_optical_permittivity": 5.22}, "the_electrodes": {"crystal": "rutile IrO₂", "face": "O-ended IrO₂(100)", "r²SCAN+rVV10_bulk_a_b_c_A": [4.493, 4.493, 3.176], "principal_strains_to_fit_the_film_percent": [-2.9, -4.7], "atomic_planes": 15, "atoms_in_its_first_plane": {"O": 6}}, "on_switching": {"about": "The downward state is the upward one inverted. Each polarity has its own lowest interfaces, so these include any change in their bonding or registry, which a real electrode may not follow. The effective screening length is ε₀ times the barrier's change over the displacement field's, and is negative where that bonding outweighs the imperfect screening.", "either_electrode": {"electron_barrier_with_the_polarisation_pointing_away_less_towards_it_eV": {"r²SCAN+rVV10": 1.8, "PBEsol": 1.66, "LDA": 1.66, "RPBE": 1.67, "TASK": 1.94, "the_methods_agree_in_sign": "yes", "PBEsol_on_a_finer_k-mesh": 1.66, "r²SCAN+rVV10_with_spin": 1.79}, "r²SCAN+rVV10_effective_screening_length_A": 0.296}}, "polarised_upwards": {"outcome": "It stays polar, with 58% of the bulk's polarisation across its middle, though at a face it became distorted.", "between_the_outermost_cation_planes_A": 17.72, "barriers_at_the_bottom_and_top_eV": {"HSE06's edges on r²SCAN+rVV10's line-up": {"for_electrons": [4.02, 2.22], "for_holes": [1.73, 3.53]}, "r²SCAN+rVV10": {"for_electrons": [3.6, 1.8], "for_holes": [0.99, 2.79]}, "PBEsol": {"for_electrons": [3.09, 1.43], "for_holes": [0.93, 2.59]}, "LDA": {"for_electrons": [3.05, 1.38], "for_holes": [0.92, 2.59]}, "RPBE": {"for_electrons": [3.2, 1.53], "for_holes": [0.94, 2.61]}, "TASK": {"for_electrons": [4.2, 2.25], "for_holes": [1.13, 3.07]}, "PBEsol_on_a_finer_k-mesh": {"for_electrons": [3.08, 1.43], "for_holes": [0.94, 2.6]}, "r²SCAN+rVV10_with_spin": {"for_electrons": [3.58, 1.79], "for_holes": [1.02, 2.8]}}, "upward_field_in_the_film_MV_per_cm": {"r²SCAN+rVV10": -10.2, "PBEsol": -9.4, "LDA": -9.4, "RPBE": -9.4, "TASK": -11.0}, "r²SCAN+rVV10_in_the_middle": {"upward_polarisation_of_its_structure_at_no_field_uC_per_cm2": 31.7, "upward_displacement_field_uC_per_cm2": 27.0, "strain_across_the_film_percent": 0.6}, "r²SCAN+rVV10_cation_planes_from_the_bottom": {"height_A": [0.0, 2.46, 5.08, 7.61, 10.16, 12.71, 15.26, 17.72], "cations'_offset_above_their_layer's_anions_A": [null, 0.09, 0.18, 0.18, 0.18, 0.18, 0.17, null], "that_offset_in_the_bulk_A": [0.29, 0.29, 0.29, 0.29, 0.29, 0.29, 0.29, 0.29], "states_at_the_Fermi_level_per_eV_and_cation": [0.053, 0.0031, 0.00038, 2.6e-05, 1.6e-05, 0.00016, 0.0028, 0.048], "nearest_phase_of_each_pair_of_neighbouring_layers": ["distorted", "polar upwards, but distorted", "polar upwards", "polar upwards", "polar upwards", "polar upwards", "polar upwards, but distorted"], "cations'_mean_Bader_charge_e": [2.65, 2.67, 2.68, 2.67, 2.67, 2.67, 2.66, 2.63]}, "r²SCAN+rVV10_interfaces": {"bottom": {"outermost_cations_to_the_electrode's_first_plane_A": 1.72, "that_plane's_buckling_A": 0.39, "outermost_non-metals'_heights_beyond_those_cations_A": {"O": [1.05, 1.14, 1.15, 1.21, 1.24, 1.49]}, "contacts_from_the_film_to_the_electrode": [{"pair": "O–Ir", "per_nm2": 7.6, "shortest_and_mean_A": [1.87, 1.95]}, {"pair": "Zr–O", "per_nm2": 5.0, "shortest_and_mean_A": [2.13, 2.35]}, {"pair": "Hf–O", "per_nm2": 6.3, "shortest_and_mean_A": [2.14, 2.4]}, {"pair": "Zr–Ir", "per_nm2": 7.6, "shortest_and_mean_A": [2.87, 3.38]}, {"pair": "Hf–Ir", "per_nm2": 6.3, "shortest_and_mean_A": [3.04, 3.22]}], "the_film_is_reconstructed_here": "Its atoms under the outermost cations lie up to 1.0 Å from the bulk's sites.", "Bader_charge_of_the_electrode's_nearer_half_e_per_nm2": -0.76, "outermost_non-metals'_mean_Bader_charges_e": {"O": -1.09}, "search": "PET-MAD relaxed 192 structures, and DFT tried 4. In J/m² over the chosen one they had 0.00, 0.00, 0.02, 0.09 in r²SCAN+rVV10, roughly, and 0.00, 0.00, 0.01, 0.06 on PET-MAD."}, "top": {"outermost_cations_to_the_electrode's_first_plane_A": 1.56, "that_plane's_buckling_A": 0.5, "outermost_non-metals'_heights_beyond_those_cations_A": {"O": [0.81, 0.83, 0.91, 0.94, 1.06, 1.25]}, "contacts_from_the_film_to_the_electrode": [{"pair": "O–Ir", "per_nm2": 7.6, "shortest_and_mean_A": [1.9, 2.01]}, {"pair": "Hf–O", "per_nm2": 5.0, "shortest_and_mean_A": [2.04, 2.13]}, {"pair": "Zr–O", "per_nm2": 6.3, "shortest_and_mean_A": [2.07, 2.25]}, {"pair": "Hf–Ir", "per_nm2": 6.3, "shortest_and_mean_A": [2.68, 3.24]}, {"pair": "Zr–Ir", "per_nm2": 7.6, "shortest_and_mean_A": [2.95, 3.26]}], "the_film_is_reconstructed_here": "Its atoms under the outermost cations lie up to 0.8 Å from the bulk's sites.", "Bader_charge_of_the_electrode's_nearer_half_e_per_nm2": -2.06, "outermost_non-metals'_mean_Bader_charges_e": {"O": -1.14}, "search": "PET-MAD relaxed 192 structures, and DFT tried 4. In J/m² over the chosen one they had 0.00, 0.01, 0.07, 0.22 in r²SCAN+rVV10, roughly, and 0.00, 0.00, 0.04, 0.33 on PET-MAD."}}, "r²SCAN+rVV10_structure": {"formula": "O156Hf24Zr24Ir30", "cell_A": [[5.245, 0.0, 0.0], [0.005, 15.105, 0.0], [1.607, 3.645, 32.496]], "only_these_atoms_are_printed": "those from 0.7 Å inside the outermost cations' planes to 3.7 Å outside", "atoms_x_y_z_A": "O 1.00 12.49 -3.67; O 4.44 7.50 -3.65; O 0.91 4.95 -3.60; O 2.69 2.42 -3.55; O 4.55 15.00 -3.51; Ir 1.19 10.74 -2.80; Ir 2.85 8.26 -2.80; Ir 4.60 5.77 -2.73; Ir 1.09 3.21 -2.68; Ir 4.76 13.24 -2.65; Ir 2.95 0.68 -2.64; O 1.24 9.03 -1.85; O 2.96 6.51 -1.83; O 4.90 11.41 -1.78; O 4.71 4.02 -1.76; O 1.40 1.48 -1.64; O 2.30 11.48 -1.49; O 3.34 14.13 -1.46; O 0.31 6.48 -1.24; O 3.83 8.95 -1.21; O 3.97 1.47 -1.15; O 0.68 13.81 -1.14; O 1.91 4.04 -1.05; Hf 5.08 10.08 -0.06; Zr 2.36 12.78 -0.04; Zr 2.82 7.62 -0.01; Hf 4.99 0.07 0.00; Hf 0.27 4.87 0.02; Zr 2.52 2.43 0.08; Hf 5.02 2.54 17.52; Zr 2.14 0.11 17.62; Hf 5.05 7.25 17.68; Zr 2.45 4.85 17.70; Zr 2.34 10.10 17.82; Hf 0.01 12.67 17.96; O 0.35 0.91 18.53; O 3.70 11.34 18.55; O 1.49 6.34 18.63; O 3.54 3.44 18.66; O 1.72 13.58 18.78; O 5.08 8.65 18.97; O 4.07 5.96 19.02; O 0.83 3.54 19.12; O 0.92 11.12 19.23; O 2.50 8.71 19.35; O 2.72 0.99 19.39; O 4.38 13.66 19.52; Ir 4.47 4.30 20.22; Ir 2.64 6.87 20.23; Ir 1.05 1.77 20.26; Ir 0.91 9.36 20.36; Ir 2.73 14.33 20.37; Ir 4.47 11.83 20.39; O 2.84 5.07 21.07; O 4.68 2.56 21.12; O 1.14 0.03 21.19; O 1.11 7.62 21.22; O 4.58 10.07 21.24; O 2.87 12.56 21.24"}}, "run_times": ["r²SCAN+rVV10 relaxation of the film's bulk crystal in VASP (12 atoms): 974 s on 32 vCPUs (AMD EPYC).", "r²SCAN+rVV10, PBEsol, LDA, RPBE, TASK band edges of the film's bulk crystal in VASP (12 atoms): 110 s on 32 vCPUs (AMD EPYC).", "HSE06 band edges of the film's bulk crystal in VASP (12 atoms): 2,856 s on 32 vCPUs (AMD EPYC).", "r²SCAN+rVV10 Berry phases and PBEsol optical permittivity of the film's bulk crystal in VASP (12 atoms): 1,084 s on 32 vCPUs (AMD EPYC).", "r²SCAN+rVV10 relaxation of an electrode's bulk crystal in VASP (6 atoms): 997 s on 16 vCPUs (AMD EPYC).", "search for an interface's structure with the learned potential PET-MAD, 2 runs (162 atoms): 953 to 1,200 s each on 32 vCPUs (AMD EPYC).", "first relaxation of a capacitor with the learned potential PET-MAD, 8 runs (198 to 234 atoms): 18 to 46 s each on 8 vCPUs (AMD EPYC).", "r²SCAN+rVV10 relaxation of a capacitor in VASP, with steps from PET-MAD, 9 runs (198 to 234 atoms): 1,757 to 6,908 s each on 32 vCPUs (AMD EPYC, Intel Xeon).", "r²SCAN+rVV10 single point of a capacitor in VASP, with Bader charges by critic2 (234 atoms): 1,632 s on 32 vCPUs (AMD EPYC).", "PBEsol, LDA, RPBE single points of a capacitor in VASP (234 atoms): 1,470 s on 32 vCPUs (Intel Xeon).", "PBEsol single point of a capacitor in VASP (234 atoms): 2,792 s on 32 vCPUs (AMD EPYC).", "r²SCAN+rVV10 single point of a capacitor with spin in VASP (234 atoms): 3,053 s on 32 vCPUs (AMD EPYC).", "tighter r²SCAN+rVV10 single point of a capacitor with spin in VASP (234 atoms): 7,747 s on 32 vCPUs (AMD EPYC).", "TASK single point of a capacitor in VASP (234 atoms): 2,068 s on 32 vCPUs (AMD EPYC).", "r²SCAN+rVV10 band edges and Berry phase of a crystal that repeats the film's middle in VASP (12 atoms): 101 s on 32 vCPUs (AMD EPYC)."]}